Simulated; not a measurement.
{"material": "amorphous SiO₂/largely crystalline HfO₂ with an oxide layer of 50% Rb and 50% Tb", "family": "dipole layers between amorphous silica and largely crystalline hafnia", "design": {"dopant": "Rb", "codopant": "Tb", "share": 50}, "added_cations_1e14_per_cm2": {"Rb": 3.63, "Tb": 3.63}, "method": "Learned potentials made this structure. NEP89 quenched the two films, and PET-MAD relaxed them, and then, with every mass set to 25 u, melted the middle of the stack at 5000 K, held it at 3200 K for 4.5 ps, cooled it to 1400 K in 9 ps and then to 100 K, and relaxed it. r²SCAN in our DFT code at 500 eV (PAW, Γ point, dipole correction) then relaxed it for up to 12 steps, towards 0.12 eV/Å. Atoms tagged 0 stayed where the potentials put them, and those tagged 2 moved as one body. The undoped stacks' and crystalline oxides' values were calculated beforehand in our DFT code, with the same PAW files. A threshold shift is the vacuum step of a blank, which is the same stack with a layer of HfO₂, less this stack's. The learned potential is poor for open 4f shells, so it melted Y in place of Tb, and only the DFT relaxation tells the two apart. There Tb is trivalent, with its 4f electrons held in the core, so their levels are left out of the gap.", "check_against_measurements": "This method missed its check: for six elements, differences between mean shifts were 0.32 V off, where 0.25 was allowed and predicting no change gives 0.44. That supports a large change's direction, and not its size. The other quantities are unchecked. No measured shift was compared for Rb. No measured shift was compared for Tb.", "limits": "There is no silicon channel, gate metal or fixed charge, and the layer was put at the interface by hand. The potentials have no explicit long-range electrostatics. PET-MAD's energies favour large dipoles more than r²SCAN's do, so it probably exaggerates differences between layers. The slab's free faces can set its gap. The melt's height is fixed by an assumed volume for each oxide, which the added thickness mostly repeats.", "note": "This is one small glass. Its step scatters from glass to glass by 0.6 to 1.2 V, depending on the layer, so only the mean of many is a prediction. A state's shares are as our DFT code divides it among the atoms, and another division would give other shares.", "caution": "Some of these results are doubtful; see the notes after them.", "zero_of_the_shifts": "The blank only adds HfO₂ to HfO₂, which should shift nothing, yet its vacuum step lies 0.26 ± 0.05 V from that of the stack with no layer, for an unknown cause. So the zero of these shifts is unsure by about that much, and those from the blank were mostly more negative than the measured ones.", "threshold_shift_of_all_cells_V": {"mean": -1.155, "standard_error": 0.095, "cells": 125, "mean_from_the_stack_with_no_layer": -0.887}, "r2SCAN": {"vacuum_step_hafnia_less_silica_eV": -1.204, "slab_gap_eV": 4.179, "highest_filled_state_shares": {"O": 0.94, "Si": 0.0, "Hf": 0.04, "Rb": 0.0, "Tb": 0.01}, "lowest_empty_state_shares": {"O": 0.45, "Si": 0.0, "Hf": 0.53, "Rb": 0.01, "Tb": 0.01}, "threshold_shift_V": -0.422, "largest_force_left_eV_per_angstrom": 0.117, "dopants": {"Rb": {"effective_coordination_number": 6.49, "oxygen_bond_angstrom": 2.983, "share_of_its_oxygens_on_Si": 0.38, "share_of_its_oxygens_on_Hf": 0.69}, "Tb": {"effective_coordination_number": 5.01, "oxygen_bond_angstrom": 2.246, "share_of_its_oxygens_on_Si": 0.38, "share_of_its_oxygens_on_Hf": 0.71}}, "Si_O_Si_bridges": 43, "oxygens_on_one_Si": 10, "O_O_bonds": 0}, "structure_from_the_learned_potentials": {"cell_angstrom": [10.5, 10.5, 30.0], "elements": "O O O Si O Si Si Si O O O O O O Si O Si Si O O O O O O Si O Si O O Si Si Si O Si O O O Si Si O O O O O O O O Si O O O Si O Si O O O O O O Si O Si O Si O Si O Si O Si O O O O O O O Hf O O O O O O Hf Hf Hf O Hf O Hf O O Hf O O O O O O O O O O Hf O O Hf O O O O Hf O Hf Hf O O O O Hf O Hf O O Hf O O O Hf Hf O O Hf Hf Hf Hf O Hf Hf O O Hf Rb Rb Tb O O Rb O Tb Tb O O Rb O O O Tb", "tags": "1010001111111110011110001100010101011111001110111010111000000010011100001121121121221222111112221212112112221122111122222121122111112122222122211111111111111111", "positions_angstrom": [[3.239, 6.586, 11.159], [4.009, 0.845, 6.086], [3.729, 0.562, 10.743], [4.506, 9.771, 6.2], [3.148, 3.468, 6.553], [2.521, 4.906, 7.149], [2.463, 6.074, 9.805], [9.366, 2.931, 9.519], [7.812, 9.665, 11.983], [9.247, 7.877, 13.124], [3.847, 2.106, 16.629], [10.149, 10.418, 12.782], [1.65, 7.487, 9.473], [1.132, 6.871, 12.742], [5.474, 4.039, 11.744], [4.399, 2.02, 8.446], [7.486, 9.611, 6.392], [4.156, 1.991, 10.075], [4.526, 4.029, 13.016], [6.161, 7.591, 11.668], [5.224, 9.88, 12.622], [7.993, 0.663, 6.251], [10.472, 0.589, 6.635], [8.596, 8.468, 5.978], [6.314, 9.223, 11.629], [7.637, 5.912, 10.268], [9.773, 7.464, 6.534], [3.448, 8.718, 5.489], [9.188, 4.302, 8.663], [3.681, 10.346, 12.229], [3.411, 1.947, 7.148], [8.192, 4.8, 11.329], [0.634, 7.739, 5.644], [1.487, 3.465, 10.88], [2.069, 1.305, 7.806], [3.164, 0.847, 13.355], [3.46, 7.057, 13.857], [9.37, 9.183, 12.145], [10.088, 6.475, 13.08], [8.472, 3.273, 10.811], [2.666, 6.396, 6.441], [0.243, 10.16, 9.031], [9.986, 8.512, 10.766], [2.93, 2.982, 10.394], [1.376, 4.992, 10.339], [9.349, 5.873, 6.461], [5.97, 9.774, 10.142], [2.66, 7.378, 12.474], [2.774, 8.979, 12.162], [8.902, 1.745, 8.529], [5.423, 2.635, 10.889], [9.834, 4.478, 7.174], [5.228, 5.224, 10.644], [5.299, 2.754, 17.004], [0.342, 2.615, 10.092], [1.863, 9.152, 7.33], [10.144, 7.732, 8.11], [6.03, 9.548, 5.619], [9.42, 3.087, 6.369], [0.948, 4.583, 7.323], [9.185, 1.55, 6.929], [3.348, 5.159, 8.507], [6.139, 6.535, 10.41], [7.209, 9.273, 7.955], [2.166, 7.961, 6.215], [6.963, 4.455, 12.351], [0.307, 8.488, 9.376], [6.602, 2.071, 16.362], [1.078, 0.036, 7.691], [4.611, 9.432, 7.798], [5.838, 8.989, 8.753], [5.655, 7.423, 9.141], [4.025, 7.341, 17.085], [3.362, 6.573, 19.85], [1.686, 4.282, 24.458], [5.597, 4.298, 20.808], [10.494, 6.069, 18.86], [4.125, 0.772, 24.508], [8.525, 2.72, 16.503], [8.706, 9.895, 19.415], [1.721, 2.535, 22.502], [5.117, 4.342, 16.735], [1.685, 0.781, 24.455], [6.938, 7.776, 24.459], [8.284, 4.513, 17.558], [5.562, 4.276, 22.985], [0.314, 4.278, 22.983], [8.231, 6.025, 24.083], [0.405, 4.274, 20.801], [6.873, 2.695, 20.291], [8.238, 7.608, 20.347], [9.615, 4.148, 19.15], [0.605, 9.386, 18.629], [4.128, 4.274, 24.509], [5.562, 0.774, 22.986], [9.375, 0.777, 24.511], [5.944, 6.387, 18.785], [1.723, 9.526, 22.501], [9.331, 0.961, 16.954], [9.378, 4.276, 24.508], [0.555, 0.611, 20.77], [0.682, 7.712, 20.756], [9.694, 2.529, 22.693], [6.156, 0.842, 20.802], [10.483, 3.637, 17.293], [8.229, 9.524, 24.084], [9.699, 9.53, 22.695], [4.446, 2.524, 22.695], [6.984, 9.496, 20.325], [1.283, 7.168, 16.163], [6.972, 6.027, 22.5], [9.697, 6.027, 22.689], [6.042, 9.32, 18.628], [1.882, 2.979, 17.013], [5.697, 7.877, 20.884], [10.124, 0.775, 18.766], [8.228, 2.526, 24.086], [4.447, 9.523, 22.693], [6.974, 9.521, 22.502], [6.937, 4.278, 24.456], [1.687, 7.775, 24.452], [4.567, 8.014, 18.899], [1.723, 6.023, 22.496], [9.618, 8.03, 18.938], [8.732, 2.255, 19.365], [4.448, 6.024, 22.692], [0.311, 0.78, 22.985], [1.408, 1.5, 18.26], [3.373, 9.514, 19.572], [8.082, 4.479, 20.391], [1.638, 9.472, 20.394], [1.569, 5.818, 20.204], [9.379, 7.774, 24.505], [5.573, 2.735, 18.688], [0.314, 7.776, 22.98], [5.566, 7.774, 22.986], [2.978, 6.024, 24.081], [2.977, 2.526, 24.084], [4.127, 7.774, 24.509], [6.933, 6.134, 20.442], [2.979, 9.523, 24.083], [6.971, 2.525, 22.503], [6.934, 0.775, 24.456], [2.942, 6.43, 15.683], [3.186, 1.944, 20.26], [6.64, 5.683, 14.793], [3.061, 2.886, 14.039], [1.344, 3.223, 12.483], [9.524, 5.426, 11.954], [7.28, 9.685, 16.057], [8.908, 7.64, 17.223], [10.412, 1.894, 13.602], [10.037, 5.922, 16.491], [2.48, 4.508, 15.66], [1.322, 2.089, 15.258], [2.224, 9.967, 16.186], [9.776, 5.742, 14.451], [2.321, 4.355, 18.738], [8.857, 2.862, 14.644], [4.468, 4.832, 18.759]]}, "structure_after_r2SCAN": {"cell_angstrom": [10.5, 10.5, 30.0], "elements": "O O O Si O Si Si Si O O O O O O Si O Si Si O O O O O O Si O Si O O Si Si Si O Si O O O Si Si O O O O O O O O Si O O O Si O Si O O O O O O Si O Si O Si O Si O Si O Si O O O O O O O Hf O O O O O O Hf Hf Hf O Hf O Hf O O Hf O O O O O O O O O O Hf O O Hf O O O O Hf O Hf Hf O O O O Hf O Hf O O Hf O O O Hf Hf O O Hf Hf Hf Hf O Hf Hf O O Hf Rb Rb Tb O O Rb O Tb Tb O O Rb O O O Tb", "tags": "1010001111111110011110001100010101011111001110111010111000000010011100001121121121221222111112221212112112221122111122222121122111112122222122211111111111111111", "positions_angstrom": [[3.284, 6.588, 11.08], [4.009, 0.845, 6.086], [3.755, 0.516, 10.685], [4.506, 9.771, 6.2], [3.148, 3.468, 6.553], [2.521, 4.906, 7.149], [2.472, 6.079, 9.759], [9.391, 2.928, 9.507], [7.806, 9.592, 12.032], [9.366, 7.878, 13.156], [3.554, 1.8, 16.353], [10.146, 10.434, 12.718], [1.656, 7.494, 9.448], [1.157, 6.82, 12.616], [5.459, 4.008, 11.738], [4.399, 2.02, 8.446], [7.486, 9.611, 6.392], [4.179, 1.967, 10.07], [4.498, 3.97, 12.996], [6.194, 7.526, 11.641], [5.205, 9.793, 12.595], [7.993, 0.663, 6.251], [10.472, 0.589, 6.635], [8.596, 8.468, 5.978], [6.32, 9.158, 11.619], [7.554, 5.819, 10.113], [9.773, 7.464, 6.534], [3.448, 8.718, 5.489], [9.188, 4.302, 8.663], [3.684, 10.294, 12.166], [3.411, 1.947, 7.148], [8.16, 4.807, 11.231], [0.634, 7.739, 5.644], [1.521, 3.477, 10.833], [2.069, 1.305, 7.806], [3.148, 0.784, 13.275], [3.431, 6.996, 13.779], [9.38, 9.164, 12.135], [10.111, 6.433, 12.926], [8.534, 3.249, 10.838], [2.666, 6.396, 6.441], [0.243, 10.16, 9.031], [9.96, 8.497, 10.746], [2.956, 2.961, 10.384], [1.39, 4.992, 10.28], [9.349, 5.873, 6.461], [6.01, 9.757, 10.145], [2.682, 7.349, 12.39], [2.75, 8.948, 12.082], [8.902, 1.745, 8.529], [5.451, 2.596, 10.884], [9.834, 4.478, 7.174], [5.184, 5.175, 10.626], [5.054, 2.347, 16.704], [0.37, 2.602, 10.066], [1.863, 9.152, 7.33], [10.144, 7.732, 8.11], [6.03, 9.548, 5.619], [9.42, 3.087, 6.369], [0.948, 4.583, 7.323], [9.185, 1.55, 6.929], [3.348, 5.159, 8.507], [6.094, 6.482, 10.374], [7.209, 9.273, 7.955], [2.166, 7.961, 6.215], [6.964, 4.469, 12.292], [0.309, 8.487, 9.371], [6.331, 1.598, 16.088], [1.078, 0.036, 7.691], [4.611, 9.432, 7.798], [5.838, 8.989, 8.753], [5.655, 7.423, 9.141], [3.777, 6.764, 16.986], [3.074, 6.148, 19.622], [1.382, 3.864, 24.191], [5.279, 3.886, 20.518], [10.247, 5.638, 18.616], [3.82, 0.355, 24.241], [8.222, 2.344, 16.308], [8.395, 9.461, 19.065], [1.417, 2.118, 22.235], [4.927, 3.916, 16.332], [1.38, 0.364, 24.188], [6.633, 7.359, 24.192], [8.006, 4.127, 17.328], [5.258, 3.858, 22.718], [0.01, 3.861, 22.716], [7.926, 5.607, 23.816], [0.099, 3.862, 20.563], [6.555, 2.288, 20.013], [7.936, 7.178, 20.038], [9.312, 3.747, 18.939], [0.289, 8.959, 18.356], [3.823, 3.857, 24.242], [5.258, 0.356, 22.719], [9.071, 0.36, 24.244], [5.689, 5.998, 18.529], [1.419, 9.109, 22.234], [9.079, 0.561, 16.644], [9.074, 3.859, 24.242], [0.215, 0.196, 20.496], [0.369, 7.29, 20.5], [9.389, 2.112, 22.426], [5.873, 0.428, 20.525], [10.186, 3.167, 17.146], [7.924, 9.107, 23.817], [9.394, 9.112, 22.428], [4.141, 2.107, 22.428], [6.718, 9.085, 20.049], [1.052, 6.951, 15.981], [6.668, 5.61, 22.233], [9.392, 5.61, 22.422], [5.739, 8.917, 18.385], [1.584, 2.541, 16.844], [5.398, 7.469, 20.619], [9.819, 0.351, 18.478], [7.923, 2.109, 23.819], [4.143, 9.106, 22.426], [6.669, 9.104, 22.235], [6.633, 3.861, 24.189], [1.382, 7.358, 24.185], [4.267, 7.629, 18.744], [1.419, 5.606, 22.23], [9.326, 7.575, 18.631], [8.405, 1.834, 19.074], [4.143, 5.607, 22.426], [0.007, 0.363, 22.718], [1.147, 1.0, 17.974], [3.078, 9.098, 19.429], [7.773, 4.052, 20.152], [1.295, 9.058, 20.122], [1.294, 5.393, 19.982], [9.074, 7.357, 24.238], [5.296, 2.365, 18.375], [0.01, 7.358, 22.714], [5.261, 7.356, 22.719], [2.674, 5.606, 23.814], [2.673, 2.109, 23.817], [3.823, 7.356, 24.242], [6.629, 5.705, 20.184], [2.674, 9.106, 23.816], [6.666, 2.108, 22.236], [6.63, 0.358, 24.189], [2.688, 6.195, 15.481], [2.931, 1.498, 19.978], [6.578, 5.503, 14.904], [3.015, 2.773, 14.032], [1.352, 3.294, 12.43], [9.49, 5.56, 11.699], [6.957, 9.292, 15.842], [8.695, 7.127, 16.9], [10.189, 2.041, 13.292], [9.977, 5.428, 16.239], [2.125, 4.313, 15.648], [1.047, 1.949, 14.975], [1.04, 9.62, 15.247], [9.826, 5.487, 14.16], [2.032, 3.888, 18.551], [8.608, 2.779, 14.518], [4.169, 4.487, 18.354]]}, "notes_on_the_results": {"known_limit": "Where our DFT code holds a lanthanide's 4f shell in the core, it uses pslibrary's PAW files with an added f projector. That projector was set by agreement with VASP, so a repeat in VASP isn't wholly independent. "}, "run_times": ["melt and quench of 2 cells with the learned potential PET-MAD, 64 runs (160 atoms): 2,003 to 4,885 s each on 4 vCPUs (AMD EPYC, Intel Xeon).", "r²SCAN relaxation in our DFT code, 125 runs (160 atoms): 117 to 984 s each on 16 vCPUs (AMD EPYC, Intel Xeon).", "HSE06 single point in our DFT code, 4 runs (160 atoms): 508 to 634 s each on 16 vCPUs (AMD EPYC)."]}